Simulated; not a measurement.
{"formula": "NaAg2TcBr8", "space_group": "P2/m", "property": "relaxed structure and formation energy", "method": {"name": "r²SCAN+rVV10", "program": "dft", "known_error": "On layered crystals in our tests, it missed measured formation enthalpies by 0.08 eV per atom and volumes by 1.9% on average. Its competing phases and elements may have used any of our builds. Put on one zero, their energies agreed within 0.13 meV per atom in nine of ten, but about one magnetic run in fifty ended in another state."}, "notes": ["The hull is built from a list of measured and predicted phases of these elements, in the same method. Most of those were relaxed by a learned potential and then loosely by DFT, which in a few left the potential's cell as it was.", "In our tests the cohesive energies of 22 transition metals missed by 0.4 eV per atom on average, and a compound carries its elements' errors in proportion.", "The density takes Tc's mass number as 98.", "The states at the Fermi level are averaged over about 0.1 eV.", "A label such as Br1 counts that element's sites, in the structure's order.", "The formation energy is relative to bcc Na, fcc Ag, hcp Tc and solid Br₂.", "Our list of phases has no other structure of this formula, so none was compared.", "Technetium has no stable isotope, so this crystal is radioactive.", "Without a U, r²SCAN+rVV10 can turn an insulating oxide or halide with moments into a metal.", "r²SCAN+rVV10 can give a metal moments that are too large, or that the real one lacks, and can choose the wrong order."], "values": {"formation_energy_eV_per_atom": -0.681, "energy_above_hull_meV_per_atom": 11, "cohesive_energy_eV_per_atom": 2.85, "band_gap_eV": 0.0, "states_at_fermi_level_per_eV_per_atom": 0.26, "unenhanced_sommerfeld_coefficient_mJ_per_K2_per_mol_of_atoms": 0.6, "density_g_per_cm3": 4.94, "volume_Å3_per_atom": 27.31, "magnetic_order": "antiferromagnetic", "kind_of_order_is_decided_in_this_method": true, "net_moment_μB_per_formula_unit": 0.0, "dimensions_of_bonding": 2, "is_polar": false, "nearest_neighbours_Å": {"Tc–Br": 2.51, "Ag–Br": 2.65, "Na–Br": 2.88}, "neighbours": {"Na": "6 Br (4 at 2.88 and 2 at 2.91 Å) [NaBr₆ octahedron, angles 78 to 102°]", "Ag": "6 Br (2 at 2.65, 2 at 2.83 and 2 at 2.98 Å) [AgBr₆ octahedron, uneven bonds, angles 76 to 96°]", "Tc": "6 Br (4 at 2.51 and 2 at 2.54 Å) [TcBr₆ octahedron]", "Br1": "2 Ag at 2.65 Å (87° apart) and 1 Na at 2.91 Å", "Br2": "1 Tc at 2.54 Å and 2 Ag at 2.83 Å", "Br3": "1 Tc at 2.51 Å, 1 Na at 2.88 Å and 1 Ag at 2.98 Å"}, "shortest_distances_of_other_pairs_Å": {"Ag–Ag": 3.63, "Na–Ag": 3.88, "Na–Tc": 3.98}, "lowest_mixture_of_other_formulas": [{"formula": "Ag2TcBr6", "space_group": "R-3", "share_of_atoms": 0.75, "formation_energy_eV_per_atom": -0.522, "structure_is_from": "our own calculations"}, {"formula": "NaBr", "space_group": "Fm-3m", "share_of_atoms": 0.167, "formation_energy_eV_per_atom": -1.8, "structure_is_from": "the Materials Project"}, {"formula": "Br2", "share_of_atoms": 0.083}], "energy_above_that_mixture_meV_per_atom": 11}, "structure": {"cell": {"a": 6.857, "b": 7.956, "c": 6.59, "beta": 114.29}, "sites": [["Na", "1a", 0, 0, 0], ["Ag", "2j", 0.5, 0.2279, 0], ["Tc", "1b", 0, 0.5, 0], ["Br", "2m", 0.2436, 0, 0.7277], ["Br", "2n", 0.2301, 0.5, 0.781], ["Br", "4o", 0.237, 0.2812, 0.2596]], "relaxed_in": "r²SCAN+rVV10", "before_relaxation": {"source": "a calculated one from the Alexandria database", "space_group": "P2/m", "cell": {"a": 7.104, "b": 8.13, "c": 7.115, "beta": 115.3}, "sites": [["Na", "1a", 0, 0, 0], ["Ag", "2j", 0.5, 0.2334, 0], ["Tc", "1b", 0, 0.5, 0], ["Br", "2m", 0.2493, 0, 0.7534], ["Br", "2n", 0.2286, 0.5, 0.8028], ["Br", "4o", 0.2323, 0.2845, 0.2447]]}}, "notes_on_the_results": {"notes": ["DFT reaches this structure both by itself and after a learned potential has taken the relaxation's first steps. No distortion of lower symmetry was looked for, except any that an order of spins or orbitals brings, so the crystal may be unstable against one.", "Through its 6 Br, Na shares edges with 4 Ag and 2 Tc. Through its 6 Br, Ag shares edges with 2 Na, 2 Ag and 2 Tc. Through its 6 Br, Tc shares edges with 2 Na and 4 Ag.", "The strongest bonds, judged by their lengths, form layers, and the shortest contact between those is Br–Br at 3.45 Å.", "Its Fermi level lies about 0.2 eV below a gap of about 0.7 eV, with 2 holes between them for every 24 atoms."]}, "run_times": {"relaxation_and_ground_state": ["The learned potential PET-MAD, first guess at the structure, which DFT may not use (12 atoms): 13 s on 4 vCPUs (Intel Xeon).", "r²SCAN+rVV10 single point, 3 runs (12 atoms): from 20 s (90 k-points, light settings) to 43 s (36 k-points, spin-polarised) on 4 vCPUs (Intel Xeon), summing to 93 s.", "r²SCAN+rVV10 single point, 25 runs (spin-polarised, light settings): from 8 s (12 atoms, 120 k-points) to 49 s (48 atoms, 24 k-points) on 16 vCPUs, summing to 8.4 min.", "r²SCAN+rVV10 relaxation, 5 runs (spin-polarised): from 14 s (12 atoms, 48 k-points, 2 steps) to 1.8 min (24 atoms, 140 k-points, 6 steps) on 16 vCPUs (Intel Xeon), summing to 4.5 min.", "r²SCAN+rVV10 single point with band energies (24 atoms, 140 k-points, bands at 140 k-points, spin-polarised): 59 s on 16 vCPUs (AMD EPYC).", "Together these used 3.8 vCPU-hours."]}}